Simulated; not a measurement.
{"step": "CoCp(CO)2* → CoCp(CO)* + CO*", "covered_by": "I*, 9 in the cell, or 6.1 a nm²", "abbreviations": {"Cp": "cyclopentadienyl, C5H5"}, "face": "CoSi₂(111)", "about": "Part of a network of reactions for the thermal atomic layer deposition of CoSi2 on itself. The slab was cut from the crystal at rev-vdW-DF2's lattice (a = 5.349 Å), and is 10.7 Å thick, with its lowest 50% of atoms held and Si outermost. In rev-vdW-DF2 it had the lowest surface energy of 18 endings of 9 low-index faces that aren't polar, each in its smallest cell, at chemical potentials midway between those of the film's equilibria with its two neighbouring solids. In rev-vdW-DF2's tests of this slab with Cl, CO and an adatom, a finer k-mesh than the energies' moved an energy of adsorption by up to 0.02 eV (1.6%), a wider cell (where the site was the same) by 0.01 eV (1.2%), and more held layers by 0.09 eV (7.5%), where the percentages are of those energies' mean size.", "method": "Plane-wave PAW DFT in our DFT code. rev-vdW-DF2 made the structures and vibrations, from starts that learned potentials proposed, and r²SCAN+rVV10, optB88-vdW and RPBE are single points on those structures. optB88-vdW is close kin to rev-vdW-DF2, so their agreement shows little. RPBE has no dispersion, so it binds large fragments too weakly, to the slab and to each other. A star marks what is adsorbed. Energies are electronic, with no zero-point energy unless they say so. PET-MAD ran with D3 dispersion. The slab is Co48Si96, with its lowest 72 atoms held, in a cell of 1.49 nm² by 30 Å, with a dipole correction. Its k-mesh is 2×2 shifted for structures and 3×3 shifted for energies, which are extrapolated from a Gaussian smearing of 0.2 eV. Each energy had a search for lower electronic states. rev-vdW-DF2's also tested for a magnet, and the other methods have spin only where it found one. In a bond or a structure the slab's atoms are marked (s) and the layer's (l), and z is from the slab's highest atom under the layer alone. Atoms count as bonded within 1.22 times the sum of their covalent radii plus 0.1 Å, and hollows of different stacking aren't told apart. Wavenumbers are with the slab held still, so by the reduced mass the stretch of a bond to one of its atoms is too low, by up to about half where that atom is much the lighter. The layer is held still too, so the stretch of a heavy atom's bond to one of its light atoms can be several times too low. The layer's copies are spectators, and whatever the equation names is added to them. Every structure has that same count, which stay whole on the slab but are arranged anew, and its energy is taken against the layer alone, as its own search arranged it, which needn't be the lowest way. What is added can squeeze the spectators into the rest of a small cell, which can cost more than on a wide face at this coverage. Only a metal atom that is added, bare or in a complex, may bond to spectators, and not if one of its ligands is their like. Any other bond to one counts as another species, and so as another step. Whether such a layer would form, or last at a process's temperature, isn't tested here. Each reactant and product is at its lowest found, in a cell of its own with the whole layer. But CoCp(CO)2* was sought by landing the free molecule, so a lower form may lie behind a barrier. A path may pass through such a form, and the values still count from the given one.", "the_layer_alone_in_rev-vdW-DF2": {"copies_by_their_bonds": {"I to 1 Co and 1 Si": 3, "I to 1 Si": 3, "I to 1 Co and 2 Si": 3}}, "search": "The learned potential PET-MAD began 18 scans and 40 guesses with the bonds half made, tried tops in 64 further arrangements of the spectators, and refined the lowest. DFT tried 3 of its lowest paths, and a lower one may exist. Moves between sites, of the spectators too, are taken to be faster than the step.", "known_errors": ["Against 15 barriers of small molecules on Ru, Rh, Ir and NiAl, derived from measurements (three are those of functionals that match molecular beams, one of them RPBE), the mean absolute error was 0.41 eV (46% of the mean size) in rev-vdW-DF2, 0.50 (55%) in r²SCAN+rVV10, 0.35 (39%) in optB88-vdW and 0.16 (18%) in RPBE. On average rev-vdW-DF2 put the 7 from the gas 0.56 eV (77%) too low, the 5 splittings on the surface 0.29 eV (31%) too low and the 3 recombinations 0.28 eV (22%) too high. In rev-vdW-DF2, 29 differences between them of over 0.2 eV (0.87 on average) were 58% off, and 86% had the right sign. So rev-vdW-DF2 missed our pass mark (0.2 eV and 25%, with differences under 50% off and 85% right in sign). RPBE met it. Trends between faces are barely tested. No measured case had a halogen, a precursor or a large ligand, or was on Mo or a silicide.", "In all 26 whole reactions that were checked against tabulated enthalpies (of metal halides, carbonyls and RuO₄), all four methods put the way from the gaseous precursor to the film too far uphill, by a mean 1.6 to 1.9 eV a molecule (47% to 57% of the mean size). Their spread doesn't show this error, and how it's shared among the steps is unknown.", "That check is of clean faces. Among spectators only two values were checked, water's binding among O on Ru and CO's barrier to burning among O on Rh (with 0.44 of a layer, against the measured 0.5), and the mean absolute error was 0.18 eV (20% of the mean size) in rev-vdW-DF2, 0.33 (37%) in r²SCAN+rVV10, 0.18 (21%) in optB88-vdW and 0.27 (30%) in RPBE. These are too few for a pass.", "A lower arrangement may exist. A fragment that is no step's reactant has seldom had such a start.", "Of 161 random states and tops on covered faces, a search twice as long from another seed found one lower by over 0.1 eV for 29 (18%), by 1.12 eV at most, and only a higher one for 25. It found one for 1 of the 2 that had none.", "In 14 random cases with no spin in the narrower cells, VASP's r²SCAN+rVV10 gave the saddles' heights over their two ends within 0.008 eV of this program's on average (1.0% of their mean size), and 0.04 eV at worst."], "outcome": "The top is a saddle that was converged on DFT's forces, with a negative curvature along its mode. DFT relaxations from its two sides gave the structures before and after it. Those could stop at 0.05 eV/Å, so either may be a shelf and no true minimum.", "top_above_the_reactants_eV": {"covered": {"rev-vdW-DF2": 1.33, "r²SCAN+rVV10": 0.7, "optB88-vdW": 1.75, "RPBE": 3.69, "range": "2.99 eV, 160% of their mean size (1.05 eV without RPBE)"}, "clean": {"rev-vdW-DF2": 0.85, "r²SCAN+rVV10": 0.96, "optB88-vdW": 0.88, "RPBE": 1.04}}, "top_above_the_free_molecule_eV": {"covered": {"rev-vdW-DF2": 0.81, "r²SCAN+rVV10": 0.11, "optB88-vdW": 1.08, "RPBE": 3.86, "range": "3.75 eV, 256% of their mean size (0.97 eV without RPBE)", "signs": "agree"}, "clean": {"rev-vdW-DF2": -0.48, "r²SCAN+rVV10": -0.66, "optB88-vdW": -0.44, "RPBE": 1.09}}, "rise_of_the_top_from_the_clean_face_eV": {"rev-vdW-DF2": 1.28, "r²SCAN+rVV10": 0.78, "optB88-vdW": 1.52, "RPBE": 2.76, "range": "1.98 eV, 125% of their mean size (0.74 eV without RPBE)", "signs": "agree"}, "entrance": {"about": "A rough estimate of what it costs to get through the layer. PET-MAD pressed the molecule through the layer onto the slab and lifted it off in several ways, and DFT relaxed only the highest point of the lowest one or two, with the height of its centre held and springs that keep its bonds from stretching far, which can raise it. A point whose layer then moved by over 0.8 Å is passed over, so the easiest way in may be lower. It lay 2.8 Å from the slab. That is no saddle, it includes any rearranging of the layer, and the factor has no entropy. In rev-vdW-DF2 it takes 1.1 eV/Å to hold it there, so it's on a steep slope, and the top lies elsewhere. The layer moved by up to 0.7 Å in that relaxation, so a point further in may lie higher.", "above_the_free_molecule_eV": {"rev-vdW-DF2": 0.67, "r²SCAN+rVV10": 0.09, "optB88-vdW": 0.82, "RPBE": 2.87, "range": "2.78 eV, 250% of their mean size (0.73 eV without RPBE)", "signs": "agree"}, "°C": [200, 300, 400], "log10_Boltzmann_factor": {"rev-vdW-DF2": [-7.1, -5.9, -5.0], "r²SCAN+rVV10": [-0.9, -0.8, -0.7], "optB88-vdW": [-8.8, -7.3, -6.2], "RPBE": [-30.6, -25.2, -21.5], "range": [29.7, 24.4, 20.8], "range_without_RPBE": [7.9, 6.5, 5.5]}}, "rates": {"about": "By transition-state theory, at kT/h over the highest in free energy of the top and the two sides, with no tunnelling, diffusion or count of equivalent paths. Where two fragments meet, a constant is per site, and is to be multiplied by both coverages. The adsorbate's atoms vibrate harmonically on a rigid slab, with imaginary modes and those under 50 cm⁻¹ raised to that, which understates the entropy of what is loosely bound. They leave out the layer's own vibrations and the entropy of its arrangements. The products apart have no energy here, so no rise to them is counted.", "°C": [200, 300, 400], "forward": {"rev-vdW-DF2_zero_point_change_to_the_top_eV": -0.02, "rev-vdW-DF2_prefactor_over_the_top_at_300_°C_per_s": "4.5e+09", "log10_rate_constant_per_s": {"rev-vdW-DF2": [-4.2, -1.8, -0.2], "r²SCAN+rVV10": [2.5, 3.7, 4.6], "optB88-vdW": [-8.8, -5.6, -3.3], "RPBE": [-29.4, -22.6, -17.8], "range": [31.9, 26.3, 22.4], "range_without_RPBE": [11.3, 9.3, 7.9]}}, "from_the_gas": {"about": "Of an ideal gas that is trapped at every collision, and then either leaves or takes this step, on 15 sites a nm². It assumes a free way to where the path begins, which may be a ready hole in the layer, so the real chance may be orders of magnitude lower, as by the entrance's factor.", "collisions_per_site_and_s_at_10_Pa": [6000.0, 5500.0, 5000.0], "log10_chance_per_collision_if_the_way_in_is_free": {"rev-vdW-DF2": [-16.3, -14.6, -13.5], "r²SCAN+rVV10": [-8.8, -8.5, -8.3], "optB88-vdW": [-19.1, -17.0, -15.5], "RPBE": [-48.7, -41.4, -36.3], "range": [39.9, 32.9, 28.0], "range_without_RPBE": [10.3, 8.5, 7.2]}}}, "in_rev-vdW-DF2": {"apart": {"CoCp(CO)2*": "it lies clear of the slab"}, "along_the_path": {"before": {"eV_against_the_top_on_the_structures_mesh": -0.33, "parting_Co1–C12_Å": 1.97, "bonded": "Co to 1 Si; C to 1 Si; C to 1 Co and 2 Si; O to 1 Si"}, "top": {"eV_against_the_top_on_the_structures_mesh": 0.0, "parting_Co1–C12_Å": 2.89, "bonded": "Co to 1 Co and 1 Si; C to 1 Si; C to 1 Co and 1 Si; O to 1 Si"}, "after": {"eV_against_the_top_on_the_structures_mesh": -0.44, "parting_Co1–C12_Å": 3.5, "bonded": "Co to 1 Co and 1 Si; C to 1 Co and 1 Si (×2); O to 1 Si"}}, "at_the_top": {"bonds_to_the_slab_Å": {"Co1–Si(s)": [2.29], "Co1–Co(s)": [2.7], "C12–Si(s)": [1.83], "C14–Co(s)": [1.88], "C14–Si(s)": [2.22], "O15–Si(s)": [1.82]}, "own_bonds_Å": {"Co1–C2": 2.1, "Co1–C4": 2.19, "C2–C4": 1.43, "Co1–C6": 2.19, "C4–C6": 1.41, "Co1–C8": 2.1, "C6–C8": 1.43, "Co1–C10": 2.05, "C2–C10": 1.43, "C8–C10": 1.43, "C12–O13": 1.17, "Co1–C14": 1.73, "C14–O15": 1.29}, "bader_charge_e": -1.54, "bader_charges_e": {"Co1": 0.41, "C2": -0.11, "C4": -0.1, "C6": -0.12, "C8": -0.11, "C10": -0.1, "C12": 0.4, "O13": -1.11, "C14": 0.31, "O15": -1.31}, "work_function_eV": {"the_layer_alone": 4.74, "with_it": 4.27}, "wavenumbers_cm-1": "77i 89 96 111 130 141 164 190 231 263 278 316 321 363 421 440 463 524 572 581 702 798 811 814 821 835 887 905 997 1009 1047 1060 1123 1244 1337 1342 1352 1407 1421 1836 3131 3144 3147 3166 3189", "to_the_nearest_spectators_Å": ["H9–I(l) 2.69", "H5–I(l) 2.89", "H7–I(l) 2.96"], "structure_Å": "Co1 0.00 0.00 1.97; C2 -0.75 -0.31 3.91; H3 -1.37 -1.16 4.19; C4 -1.21 0.98 3.52; H5 -2.25 1.28 3.44; C6 -0.10 1.79 3.23; H7 -0.12 2.82 2.87; C8 1.08 1.02 3.46; H9 2.09 1.40 3.37; C10 0.68 -0.28 3.89; H11 1.35 -1.11 4.13; C12 -2.81 -0.49 1.51; O13 -3.46 -0.30 2.47; C14 0.37 -1.57 1.35; O15 0.88 -2.70 1.74; Co(s) 0.01 -1.20 -0.45; Si(s) 1.10 0.77 0.12; Si(s) -2.16 -1.21 -0.05; Si(s) 1.12 -3.16 -0.01; I(l) 3.77 -0.16 1.97; I(l) -2.86 3.71 1.99; I(l) 0.43 5.60 2.02"}}, "notes": ["CoCp(CO)2* is bound differently on the clean face (Co to 1 Co and 1 Si; C to 1 Co), so the two faces' values are of unlike states.", "In RPBE the reactant lies above the free molecule at this structure, so barriers and rates from that state mean little there."], "run_times": ["a search for a fragment's layers with the learned potential PET-MAD (158 atoms): 3,680 s on 16 vCPUs (AMD EPYC).", "anneals by molecular dynamics, and relaxations with a learned potential, and not DFT (153 atoms): 101 s on one shared H100.", "relaxations with a learned potential, and not DFT (153 atoms): 2 s on one shared H100.", "rev-vdW-DF2 relaxation of a slab in our DFT code, 5 runs (153 atoms): 112 to 397 s each on 16 vCPUs (AMD EPYC, Intel Xeon).", "rev-vdW-DF2 single point on a slab in our DFT code, with a search for lower electronic states, 3 runs (153 atoms): 87 to 1,622 s each on 16 vCPUs (AMD EPYC, Intel Xeon).", "a search for a fragment's poses with the learned potential PET-MAD (159 atoms): 2,742 s on 16 vCPUs (AMD EPYC).", "a search for a step's saddles with the learned potential PET-MAD, 2 runs (159 to 168 atoms): 3,131 to 5,248 s each on 16 vCPUs (AMD EPYC).", "a search for a fragment's poses among spectators with the learned potential PET-MAD (168 atoms): 3,755 s on 16 vCPUs (AMD EPYC).", "rev-vdW-DF2 search for a saddle and its ends in our DFT code, with the learned potential PET-MAD choosing the steps (168 atoms): 2,637 s on 16 vCPUs (AMD EPYC).", "r²SCAN+rVV10 single point on a slab in our DFT code, with a search for lower electronic states, 2 runs (153 to 168 atoms): 359 to 370 s each on 16 vCPUs (AMD EPYC).", "optB88-vdW single point on a slab in our DFT code, with a search for lower electronic states, 2 runs (153 to 168 atoms): 230 to 306 s each on 16 vCPUs (Intel Xeon).", "RPBE single point on a slab in our DFT code, with a search for lower electronic states, 2 runs (153 to 168 atoms): 117 to 119 s each on 16 vCPUs (AMD EPYC).", "a run of our DFT code that needed more memory (168 atoms): 1,057 s on 16 vCPUs (AMD EPYC).", "rev-vdW-DF2 single point on a slab in our DFT code, with a search for lower electronic states (168 atoms): 328 s on 32 vCPUs (AMD EPYC).", "rev-vdW-DF2 force constants of an adsorbate by finite differences in our DFT code, 3 runs (168 atoms): 988 to 3,018 s each on 16 vCPUs (AMD EPYC, Intel Xeon)."]}